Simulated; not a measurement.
{"formula": "GaAlSb2", "space_group": "P-4m2", "property": "orbital make-up of the electronic states", "method": {"name": "r²SCAN+rVV10, with Löwdin's projections of the states", "program": "our DFT code", "known_error": "In our tests on 61 crystals, our DFT code and VASP agreed within 0.05 eV on a centre and 1 point on a share nine times in ten, but another choice of orbitals often changes a share by 10 to 60% of itself, and typically moves a centre by 0.1 eV, or by 0.3 for an early metal's d and 0.7 for a metal's p."}, "notes": ["Our DFT code projects the states on free atoms' orbitals, made orthogonal by Löwdin's method, and our own script averages over energy, so counts and shares are approximate.", "A shell's centre is the mean energy of the middle 80% of its filled states, over all its element's atoms, and its marks are the means around their 10% and 90% points. Its count includes its share of the bonds, so a formally empty shell has one too.", "Energies are from the valence-band top, and states are counted down to −17 eV. A shell may have gaps between its marks, so its centre is a mean and needn't be a level. Weight in a distant band can pull a mark far out, and the centre too.", "The shares of the highest filled and the lowest empty state are means over any states that are degenerate with them. Those within 0.3 eV can differ, since a flatter band nearby can outweigh that state.", "The rest of the states lies in shells that aren't named, such as most elements' outer s, or in no orbital, as between the atoms.", "These states are calculated without spin–orbit coupling, which would split Sb 5p.", "The remaining notes are on the crystal's structure and ground state.", "Without spin–orbit coupling, a narrow gap in r²SCAN+rVV10 of a compound of Sb, Te, Hg or Tl can be too wide as well as too narrow.", "With spin–orbit coupling a gap in r²SCAN+rVV10 is usually too narrow, so it needn't be nearer the real one than the gap without."], "values": {"filled_shells": {"Ga 4s": {"electrons_per_atom": 1.1, "centre_eV": -6.86, "lower_mark_eV": -10.6, "upper_mark_eV": -3.9}, "Ga 4p": {"electrons_per_atom": 2.0, "centre_eV": null, "lower_mark_eV": null, "upper_mark_eV": -1.2}, "Al 3p": {"electrons_per_atom": 1.9, "centre_eV": null, "lower_mark_eV": null, "upper_mark_eV": -1.2}, "Sb 5s": {"electrons_per_atom": 1.4, "centre_eV": -9.57, "lower_mark_eV": -10.8, "upper_mark_eV": -5.8}, "Sb 5p": {"electrons_per_atom": 3.5, "centre_eV": -2.78, "lower_mark_eV": -5.9, "upper_mark_eV": -1.0}}, "shares_within_0.3_eV_of_the_valence_band_top_percent": {"Sb 5p": 78, "Ga 4p": 11, "Al 3p": 8, "the rest": 2}, "shares_within_0.3_eV_of_the_conduction_band_bottom_percent": {"Ga 4s": 33, "Sb 5s": 22, "Sb 5p": 18, "Al 3p": 14, "Ga 4p": 8, "the rest": 5}, "shares_of_the_highest_filled_state_percent": {"Sb 5p": 82, "Ga 4p": 9, "Al 3p": 7, "the rest": 2}, "shares_of_the_lowest_empty_state_percent": {"Ga 4s": 36, "Sb 5s": 25, "Al 3p": 17, "Sb 5p": 13, "Ga 4p": 6, "the rest": 3}}, "structure": {"cell": {"a": 4.338, "c": 6.129}, "sites": [["Ga", "1a", 0, 0, 0], ["Al", "1c", 0.5, 0.5, 0.5], ["Sb", "2g", 0, 0.5, 0.2487]], "relaxed_in": "r²SCAN+rVV10", "starting_structure": "a calculated one from the Open Quantum Materials Database"}, "ground_state": {"method": "r²SCAN+rVV10", "program": "our DFT code", "energy_above_hull_meV_per_atom": 4, "magnetic_order": "none"}, "notes_on_the_results": {"notes": ["Part of Ga 4p lies far down, among the s bands, which pull its lower mark down to −9.8 eV, and can pull its centre too, which comes out at −3.72 eV, so neither is given as a value.", "Part of Al 3p lies far down, among the s bands, which pull its lower mark down to −9.9 eV, and can pull its centre too, which comes out at −3.81 eV, so neither is given as a value."]}, "run_times": {"this_property": ["Our DFT code, r²SCAN+rVV10 single point with density of states (4 atoms, 245 k-points, 1,521-point k-mesh for the density of states): 19 s on 4 vCPUs (AMD EPYC)."]}}